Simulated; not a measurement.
{"formula": "CuAlO2", "space_group": "R-3m", "property": "relaxed structure and ground state", "method": {"name": "revPBE+D3", "program": "dft", "in_general": "The crystal is relaxed with density functional theory in a plane-wave PAW code, using revPBE+D3, with spin. That is revPBE, a GGA functional, with the D3(BJ) correction for dispersion forces. DFT starts from a learned potential's guess (PET-MAD or PET-OMat) where that lies near the starting structure, and from the starting structure too where the guess goes far. A few collinear magnetic orders are tried wherever a moment survives, and the relaxation keeps the starting symmetry unless such an order lowers it. All this is at 0 K, for perfectly ordered crystals, without zero-point energy, spin–orbit coupling or a Hubbard U."}, "values": {"volume_Å3_per_atom": 9.93, "density_g_per_cm3": 5.12, "formation_energy_eV_per_atom": -1.967, "band_gap_eV": 1.88, "least_direct_gap_eV": 2.59, "magnetic_order": "none"}, "structure": {"cell": {"a": 2.84, "c": 17.058}, "sites": [["Cu", "3a", 0, 0, 0], ["Al", "3b", 0, 0, 0.5], ["O", "6c", 0, 0, 0.1097]], "relaxed_in": "revPBE+D3", "starting_structure": "a calculated one from the Materials Project", "before_relaxation": {"space_group": "R-3m", "cell": {"a": 2.842, "c": 16.943}, "sites": [["Cu", "3a", 0, 0, 0], ["Al", "3b", 0, 0, 0.5], ["O", "6c", 0, 0, 0.1099]]}}, "notes_on_the_results": {"notes": ["Relaxed CuAlO₂: space group R-3m, 4 atoms in the primitive cell, 9.93 Å³ per atom, 5.12 g/cm³", "Neighbours: Cu has 2 O at 1.87 Å (180° apart) and 6 Cu at 2.84 Å. Al has 6 O at 1.91 Å [AlO₆ octahedron, angles 84 to 96°]. O has 1 Cu at 1.87 Å and 3 Al at 1.91 Å. The shortest Al–Al distance is 2.84 Å and Cu–Al 3.28 Å.", "Formation energy: −1.967 eV per atom, from fcc Cu (space group Fm-3m), fcc Al (space group Fm-3m) and O₂ molecules.", "Magnetism: no moments survive from a start with parallel spins.", "Band gap (revPBE+D3): 1.88 eV, indirect, from a point near k = (0.14, 0.43, 1) to Γ. The least direct gap is 2.59 eV, at a point near k = (0.46, 0, 1.03). Here k is in the reciprocal axes of the conventional cell."]}, "run_times": {"this_calculation": ["revPBE+D3 single point, 2 runs (4 atoms): 5 s (256 k-points, spin-polarised) and 17 s (1,323 k-points) on 4 vCPUs (Intel Xeon).", "revPBE+D3 relaxation (4 atoms, 256 k-points, 6 steps): 5 s on 4 vCPUs (Intel Xeon).", "revPBE+D3 single point with band energies, 2 runs (4 atoms, 256 k-points): 3 s (bands at 50 k-points) and 5 s (bands at 157 k-points) on 4 vCPUs.", "s-dftd3, D3 dispersion energies at several volumes (4 atoms): 1 s on 4 vCPUs (AMD EPYC).", "Together these used 2.4 vCPU-minutes."]}}